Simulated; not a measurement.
{"formula": "FeAuSn2", "space_group": "P-3m1", "property": "electric field gradients and quadrupole couplings", "method": {"name": "r²SCAN", "program": "dft", "known_error": "These runs use the DFT code's usual PAW data, as the ground state did."}, "notes": ["The gradients are for atoms at rest. Vzz is the tensor's principal value of largest size. A coupling is the size of eQVzz/h, for the isotope's tabulated quadrupole moment Q (Stone, IAEA, INDC(NDS)-0833, 2021).", "Spin–orbit coupling is left out, which can move the gradients at and beside Au and Sn. In our tests it moved some heavy elements' by next to nothing, and Bi's in Bi₂Se₃ by over half.", "The gradients are those of the magnetic state, whose order, uneven filling of the orbitals or slight distortion can give a site a gradient or an asymmetry that the structure's symmetry forbids. Where it makes a site's atoms differ, the largest is given. An NQR line leaves out the hyperfine field of that order, which would split it.", "The remaining notes are on the crystal's structure and ground state.", "r²SCAN puts the magnetic metals Cr, Fe and Co too low in energy beside many of their compounds, so one that has been made can seem unstable, most of all where that element is among its competing phases. r²SCAN puts grey tin, the reference for Sn, about 0.1 eV per atom too far below white tin, the metal (against the real difference in Mehl et al., arXiv:2010.07168). So a metal's formation energy can be about 0.1 eV too high for each Sn atom, as our fit to measured intermetallics also finds, with a wide scatter. That changes its energy above the hull only where elemental Sn is a competing phase.", "A non-collinear magnetic order, of which none was calculated, may be lower.", "r²SCAN can give a metal moments that are too large, or that the real one lacks, and can choose the wrong order."], "caution": "Some of these results are doubtful; see the notes after them.", "structure": {"cell": {"a": 4.253, "c": 5.281}, "sites": [["Fe", "1a", 0, 0, 0], ["Au", "1b", 0, 0, 0.5], ["Sn", "2d", "1/3", "2/3", 0.2222]], "relaxed_in": "r²SCAN", "starting_structure": "a guess, made by putting other elements into another crystal's structure, and relaxing or resizing it with learned potentials"}, "values": {"sites": {"Fe": {"Vzz_1e21_V_per_m2": -2.63, "asymmetry": 0.07}, "Au": {"Vzz_1e21_V_per_m2": -21.7, "asymmetry": 0.1, "Vzz_axis": "along c (towards a neighbouring Fe)", "isotope": "197Au", "quadrupole_coupling_size_MHz": 287, "highest_NQR_line_MHz": 144}, "Sn": {"Vzz_1e21_V_per_m2": 10.7, "asymmetry": 0.1}}}, "ground_state": {"method": "r²SCAN", "program": "dft", "energy_above_hull_meV_per_atom": 94, "magnetic_order": "antiferromagnetic"}, "notes_on_the_results": {"notes": ["By Löwdin's projections in the DFT code, Au's d orbitals hold 9.58 electrons, and dxy + dx²−y² − (dxz + dyz)/2 − dz² is +0.04, with z along the axis of Vzz. These counts move charge from anions to cations, so they compare only between sites with like neighbours, and to about 0.03 electron. A positive imbalance makes Vzz more positive, but uneven p orbitals, which aren't counted, often outweigh it.", "The gradient at Au is less sure than the known error says. Those of linear gold(I) were 11 to 38% too small, and those of square-planar gold(III) up to 1.9 mm/s off, most of all where the measured one is near zero.", "At Fe and Sn, a coarser mesh of k-points may change the gradient by up to a quarter, or by 0.04 × 10²¹ V/m² where it is small.", "The remaining notes are on the crystal's structure and ground state.", "In its magnetic order, a distortion strains the crystal by up to 0.9% and shifts atoms by up to 0.02 Å, which is averaged out in the structure that is given."]}, "run_times": {"this_property": ["r²SCAN single point with electric field gradients (8 atoms, 2,340 k-points, spin-polarised): 2.1 min on 16 vCPUs (Intel Xeon).", "r²SCAN single point with electric field gradients on a coarser k-mesh as a check (8 atoms, 1,120 k-points, spin-polarised): 1.7 min on 16 vCPUs (Intel Xeon).", "r²SCAN single point (8 atoms, 1,664 k-points, spin-polarised): 2.1 min on 16 vCPUs (Intel Xeon).", "Together these used 95 vCPU-minutes."]}}